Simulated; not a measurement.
{"series": "The W vacancy on W (bcc)", "what_changes": "the face", "about": "These values are gathered from the members' own records, and the series may have further members that aren't given here. A pair of members is compared in the methods that have both. The methods disagree on it if two put it in opposite orders, each by more than any stated margin, and it's otherwise too close to tell if one is within that margin. Signs are counted likewise. A percentage is null where the mean size is within the margin. Agreement between methods doesn't show that they're right.", "quantities": [{"quantity": "its migration barrier in the easiest direction, in eV", "methods_and_checks": ["Plane-wave DFT, on the structures of each member's meta-GGA, which began from a learned potential's search. PBEsol and RPBE are single points. A migration barrier is the highest saddle of the lowest route found on which the defect advances without end, over the lowest form that has the same atoms, which needn't lie on that route. The faces are bare and relaxed, and are ideal cuts unless a note says otherwise. A plane's energy here is the mean of an ideal cut's two sides, so a single face of another plane can be lower. This method missed its lab check. The main method differed from 11 measured barriers of a metal's own adatom, on faces of Al, Cu, Ir, Rh and W, by 22% on average (9 too high), and gave no value for 1 more. Our limit for passing is 20%. Vacancies, formation energies and compounds' faces are unchecked."], "members": [{"member": "(111)", "note": "Its cell has 135 sites.", "r²SCAN": 2.1, "PBEsol": 2.02, "RPBE": 1.91}, {"member": "(211)"}, {"member": "(310)", "note": "Its cell has 156 sites.", "r²SCAN": 2.1, "PBEsol": 2.08, "RPBE": 1.96}]}, {"quantity": "its activation energy in the easiest direction, with its effective formation from the bulk at the exact composition, in eV", "methods_and_checks": ["Plane-wave DFT, on the structures of each member's meta-GGA, which began from a learned potential's search. PBEsol and RPBE are single points. A migration barrier is the highest saddle of the lowest route found on which the defect advances without end, over the lowest form that has the same atoms, which needn't lie on that route. The faces are bare and relaxed, and are ideal cuts unless a note says otherwise. A plane's energy here is the mean of an ideal cut's two sides, so a single face of another plane can be lower. This method missed its lab check. The main method differed from 11 measured barriers of a metal's own adatom, on faces of Al, Cu, Ir, Rh and W, by 22% on average (9 too high), and gave no value for 1 more. Our limit for passing is 20%. Vacancies, formation energies and compounds' faces are unchecked."], "members": [{"member": "(111)", "note": "Its cell has 135 sites.", "r²SCAN": 2.79, "PBEsol": 2.74, "RPBE": 2.55}, {"member": "(211)"}, {"member": "(310)", "note": "Its cell has 156 sites.", "r²SCAN": 2.34, "PBEsol": 2.35, "RPBE": 2.16}]}]}